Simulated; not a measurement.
{"formula": "ZnMnSiO5", "space_group": "P-1", "property": "altermagnetism and spin splitting", "method": {"name": "r²SCAN+U (U = 1.7 eV on Mn)", "program": "dft", "known_error": "Its classing of a given order agreed with a second analysis for all 137 antiferromagnets in our tests, so it is as sure as the calculated order and structure."}, "notes": ["In the calculated order, spins are opposed in all of the Mn1–Mn2 pairs at 3.47 Å. An element's sites are numbered as they come in the structure. The real crystal's pattern can be another.", "The remaining notes are on the crystal's structure and ground state.", "In our tests on oxides, the gap in r²SCAN with a U missed measured ones by 0.5 eV on average, and was about as often too wide as too narrow.", "r²SCAN+U can choose the wrong magnetic order, or give one to a crystal that really has none."], "caution": "The crystal's structure or ground state is in some doubt; see the notes after the results.", "structure": {"cell": {"a": 5.119, "b": 5.305, "c": 6.939, "alpha": 106.25, "beta": 106.08, "gamma": 102.44}, "sites": [["Zn", "2i", 0.2966, 0.6704, 0.2685], ["Mn", "1a", 0, 0, 0], ["Mn", "1b", 0, 0, 0.5], ["Si", "2i", 0.3161, 0.6623, 0.7622], ["O", "2i", 0.1167, 0.9537, 0.2636], ["O", "2i", 0.0669, 0.6583, 0.8691], ["O", "2i", 0.2504, 0.7984, 0.5773], ["O", "2i", 0.3153, 0.3434, 0.6496], ["O", "2i", 0.3719, 0.2036, 0.0523]], "relaxed_in": "r²SCAN+U (U = 1.7 eV on Mn)", "starting_structure": "a calculated one from the Alexandria database"}, "values": {"is_altermagnet": false, "largest_spin_moment_within_a_sphere_μB": 2.57}, "ground_state": {"method": "r²SCAN+U", "program": "dft", "energy_above_hull_meV_per_atom": 76, "magnetic_order": "antiferromagnetic"}, "notes_on_the_results": {"notes": ["It isn't an altermagnet, since a translation takes one spin's atoms to the other's, which makes the two spins' bands the same at every k-point. None of the orders that were searched is one.", "The remaining notes are on the crystal's structure and ground state.", "The crystal's relaxation moved far from the starting structure."]}}